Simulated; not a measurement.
{"material": "amorphous Si₀.₆Sr₀.₄O₁.₆ on 4H-SiC", "family": "amorphous insulators on GaN and silicon carbide", "design": {"channel": "4H-SiC", "host": "Si", "guest": "Sr", "share": 0.4, "nitrogen": 0}, "what": "one periodic stack of amorphous Si₀.₆Sr₀.₄O₁.₆ and 4H-SiC(0001), with two interfaces", "formula": "Sr16C120H24O76Si144", "method": "Quenched from the melt with the learned potential PET-MAD, and partly relaxed in r²SCAN with the channel's inner planes held. The barriers use this stack's line-up, HSE06 edges for the channel, and dielectric-dependent PBE0 edges for the vibrating glass. The channel is two mirrored halves, whose backs are capped with hydrogen and face each other across a gap.", "check_against_measurements": {"summary": "Barriers for holes were compared with 18 photoemission values from three groups, mostly of simple oxides on GaN. A change of insulator within one group's values was 0.63 eV off, against 1.03 eV for predicting no change, but among the metal oxides alone it was hardly better than predicting no change. Barriers for electrons failed the same check (1.6 eV off, no better than no change), and oxynitrides, the interface's own dipole and the other properties are unchecked.", "properties": {"barrier for holes": {"bar": "missed, with an error in a change of 0.63 eV, where 0.5 was allowed and predicting no change gives 1.03", "least_change_taken_as_resolved": "0.65 eV"}}, "failed": {"barrier for electrons": "an error in a change of 1.63 eV, against a bar of 0.50 and 1.60 for predicting no change"}}, "known_limit": "Against 12 measured cases on GaN and SiC, ten of this method's conduction edges were within about 0.8 eV, as often high as low. MgO's was about 3 eV too low, and that of an oxide of Al and Ti 1.5 eV too high. So a change in the barrier for electrons between insulators was no better than predicting none.", "caveats": ["By our own rule, a cell is partly crystallised if its cations' strongest Bragg peak is over half a perfect crystal's. Glassy ones have 0.15 to 0.4 of it, and some lie between.", "The hybrid's gaps of these glasses can miss those of real films by about 2 eV either way. Silica's is 9.9 eV against a measured 8.9 (Afanas'ev and Stesmans, 2000), and MgO's barriers on GaN are 2.3 eV for holes and 0.1 for electrons, against a measured 1.2 and 2.8 (Supardan and colleagues, 2019)."], "against_photoemission": "This very pair wasn't compared. In the check's SiO₂ on 4H-SiC, the insulator's conduction edge over the channel's valence edge is 0.13 eV above one group's measured value, and the barrier for holes is 0.88 eV above one group's measured value. This design may miss by another amount.", "quench_ps": 13.8, "partly_crystallised": false, "strongest_bragg_peak_of_the_cations": 0.172, "barriers_ev": {"electrons": 1.637, "holes": 2.942}, "r2scan_gap_at_one_k_point_ev": 2.402, "largest_force_left_ev_angstrom": 0.19, "structure_from_learned_potential": {"lattice_angstrom": [[9.228, 5.328, 0.0], [-9.228, 5.328, 0.0], [0.0, 0.0, 47.802]], "sites_fractional": [["Si", 0.0008, 0.499, 0.5723], ["Si", 0.1599, 0.8308, 0.5729], ["Si", 0.9937, 0.9969, 0.5712], ["Si", 0.1602, 0.3329, 0.574], ["Si", 0.3253, 0.6625, 0.5744], ["Si", 0.3241, 0.1617, 0.5746], ["Si", 0.4964, 0.5023, 0.5751], ["Si", 0.6635, 0.8299, 0.5716], ["Si", 0.5, 0.9991, 0.5729], ["Si", 0.665, 0.3321, 0.5753], ["Si", 0.8311, 0.6661, 0.5752], ["Si", 0.8299, 0.165, 0.5721], ["C", 0.1647, 0.6682, 0.5598], ["C", 0.3314, 0.9991, 0.5613], ["C", 0.1631, 0.167, 0.5606], ["C", 0.329, 0.4984, 0.5608], ["C", 0.4942, 0.8294, 0.5605], ["C", 0.4943, 0.3312, 0.5628], ["C", 0.6634, 0.6638, 0.5605], ["C", 0.8295, 0.9984, 0.559], ["C", 0.6637, 0.1659, 0.5598], ["C", 0.8315, 0.4984, 0.561], ["C", 0.9963, 0.8318, 0.5593], ["C", 0.9958, 0.3302, 0.5595], ["Si", 0.1665, 0.6673, 0.5205], ["Si", 0.3333, 0.0001, 0.5209], ["Si", 0.1667, 0.1675, 0.5207], ["Si", 0.3328, 0.4998, 0.5211], ["Si", 0.4983, 0.8322, 0.5207], ["Si", 0.4987, 0.333, 0.5217], ["Si", 0.6661, 0.6657, 0.5209], ["Si", 0.8328, 0.9997, 0.52], ["Si", 0.6663, 0.167, 0.5206], ["Si", 0.8329, 0.4997, 0.5213], ["Si", 0.999, 0.8323, 0.5204], ["Si", 0.9991, 0.3326, 0.5203], ["C", 0.1667, 0.5, 0.5076], ["C", 0.3333, 0.8333, 0.5076], ["C", 0.1667, 1.0, 0.5076], ["C", 0.3333, 0.3333, 0.5076], ["C", 0.5, 0.6667, 0.5076], ["C", 0.5, 0.1667, 0.5076], ["C", 0.6667, 0.5, 0.5076], ["C", 0.8333, 0.8333, 0.5076], ["C", 0.6667, 1.0, 0.5076], ["C", 0.8333, 0.3333, 0.5076], ["C", 0.0, 0.6667, 0.5076], ["C", 0.0, 0.1667, 0.5076], ["Si", 0.1667, 0.5, 0.4679], ["Si", 0.3333, 0.8333, 0.4679], ["Si", 0.1667, 1.0, 0.4679], ["Si", 0.3333, 0.3333, 0.4679], ["Si", 0.5, 0.6667, 0.4679], ["Si", 0.5, 0.1667, 0.4679], ["Si", 0.6667, 0.5, 0.4679], ["Si", 0.8333, 0.8333, 0.4679], ["Si", 0.6667, 1.0, 0.4679], ["Si", 0.8333, 0.3333, 0.4679], ["Si", 0.0, 0.6667, 0.4679], ["Si", 0.0, 0.1667, 0.4679], ["C", 0.1667, 0.6667, 0.4547], ["C", 0.3333, 0.0, 0.4547], ["C", 0.1667, 0.1667, 0.4547], ["C", 0.3333, 0.5, 0.4547], ["C", 0.5, 0.8333, 0.4547], ["C", 0.5, 0.3333, 0.4547], ["C", 0.6667, 0.6667, 0.4547], ["C", 0.8333, 0.0, 0.4547], ["C", 0.6667, 0.1667, 0.4547], ["C", 0.8333, 0.5, 0.4547], ["C", 0.0, 0.8333, 0.4547], ["C", 0.0, 0.3333, 0.4547], ["Si", 0.1667, 0.6667, 0.4153], ["Si", 0.3333, 0.0, 0.4153], ["Si", 0.1667, 0.1667, 0.4153], ["Si", 0.3333, 0.5, 0.4153], ["Si", 0.5, 0.8333, 0.4153], ["Si", 0.5, 0.3333, 0.4153], ["Si", 0.6667, 0.6667, 0.4153], ["Si", 0.8333, 0.0, 0.4153], ["Si", 0.6667, 0.1667, 0.4153], ["Si", 0.8333, 0.5, 0.4153], ["Si", 0.0, 0.8333, 0.4153], ["Si", 0.0, 0.3333, 0.4153], ["C", 1.0, 0.5, 0.4022], ["C", 0.1667, 0.8333, 0.4022], ["C", 0.0, 0.0, 0.4022], ["C", 0.1667, 0.3333, 0.4022], ["C", 0.3333, 0.6667, 0.4022], ["C", 0.3333, 0.1667, 0.4022], ["C", 0.5, 0.5, 0.4022], ["C", 0.6667, 0.8333, 0.4022], ["C", 0.5, 1.0, 0.4022], ["C", 0.6667, 0.3333, 0.4022], ["C", 0.8333, 0.6667, 0.4022], ["C", 0.8333, 0.1667, 0.4022], ["Si", 1.0, 0.5, 0.3626], ["Si", 0.1667, 0.8333, 0.3626], ["Si", 0.0, 0.0, 0.3626], ["Si", 0.1667, 0.3333, 0.3626], ["Si", 0.3333, 0.6667, 0.3626], ["Si", 0.3333, 0.1667, 0.3626], ["Si", 0.5, 0.5, 0.3626], ["Si", 0.6667, 0.8333, 0.3626], ["Si", 0.5, 1.0, 0.3626], ["Si", 0.6667, 0.3333, 0.3626], ["Si", 0.8333, 0.6667, 0.3626], ["Si", 0.8333, 0.1667, 0.3626], ["C", 0.1667, 0.6667, 0.3494], ["C", 0.3333, 0.0, 0.3494], ["C", 0.1667, 0.1667, 0.3494], ["C", 0.3333, 0.5, 0.3494], ["C", 0.5, 0.8333, 0.3494], ["C", 0.5, 0.3333, 0.3494], ["C", 0.6667, 0.6667, 0.3494], ["C", 0.8333, 0.0, 0.3494], ["C", 0.6667, 0.1667, 0.3494], ["C", 0.8333, 0.5, 0.3494], ["C", 0.0, 0.8333, 0.3494], ["C", 0.0, 0.3333, 0.3494], ["H", 0.1667, 0.6667, 0.327], ["H", 0.3333, 0.0, 0.327], ["H", 0.1667, 0.1667, 0.327], ["H", 0.3333, 0.5, 0.327], ["H", 0.5, 0.8333, 0.327], ["H", 0.5, 0.3333, 0.327], ["H", 0.6667, 0.6667, 0.327], ["H", 0.8333, 0.0, 0.327], ["H", 0.6667, 0.1667, 0.327], ["H", 0.8333, 0.5, 0.327], ["H", 0.0, 0.8333, 0.327], ["H", 0.0, 0.3333, 0.327], ["Si", 0.9994, 0.5074, 0.9992], ["Si", 0.1672, 0.8374, 0.0006], ["Si", 0.0028, 0.0057, 0.0016], ["Si", 0.167, 0.3353, 0.0007], ["Si", 0.3326, 0.6702, 0.0005], ["Si", 0.3356, 0.1731, 0.0003], ["Si", 0.5007, 0.5132, 0.998], ["Si", 0.6776, 0.8418, 0.0021], ["Si", 0.5072, 0.0033, 0.9987], ["Si", 0.6671, 0.3386, 0.9983], ["Si", 0.8346, 0.671, 0.0014], ["Si", 0.8284, 0.165, 0.9992], ["C", 0.1672, 0.6705, 0.0133], ["C", 0.3379, 0.0041, 0.0113], ["C", 0.1691, 0.1706, 0.0145], ["C", 0.3326, 0.5034, 0.013], ["C", 0.5034, 0.8357, 0.0129], ["C", 0.5008, 0.3425, 0.0116], ["C", 0.6687, 0.6705, 0.0132], ["C", 0.8393, 0.0076, 0.0149], ["C", 0.6663, 0.1708, 0.013], ["C", 0.834, 0.5037, 0.0133], ["C", 0.0016, 0.8381, 0.014], ["C", 0.9984, 0.3372, 0.0109], ["Si", 0.1665, 0.667, 0.0528], ["Si", 0.3347, 0.0008, 0.0521], ["Si", 0.1671, 0.1674, 0.0533], ["Si", 0.3335, 0.5002, 0.0526], ["Si", 0.5006, 0.834, 0.0526], ["Si", 0.5002, 0.3355, 0.0519], ["Si", 0.6666, 0.6665, 0.0528], ["Si", 0.8345, 0.0017, 0.0535], ["Si", 0.6664, 0.1673, 0.0522], ["Si", 0.8334, 0.5001, 0.0526], ["Si", 0.0002, 0.8341, 0.0531], ["Si", 0.9991, 0.334, 0.0519], ["C", 0.1667, 0.5, 0.0657], ["C", 0.3333, 0.8333, 0.0657], ["C", 0.1667, 1.0, 0.0657], ["C", 0.3333, 0.3333, 0.0657], ["C", 0.5, 0.6667, 0.0657], ["C", 0.5, 0.1667, 0.0657], ["C", 0.6667, 0.5, 0.0657], ["C", 0.8333, 0.8333, 0.0657], ["C", 0.6667, 1.0, 0.0657], ["C", 0.8333, 0.3333, 0.0657], ["C", 0.0, 0.6667, 0.0657], ["C", 0.0, 0.1667, 0.0657], ["Si", 0.1667, 0.5, 0.1053], ["Si", 0.3333, 0.8333, 0.1053], ["Si", 0.1667, 1.0, 0.1053], ["Si", 0.3333, 0.3333, 0.1053], ["Si", 0.5, 0.6667, 0.1053], ["Si", 0.5, 0.1667, 0.1053], ["Si", 0.6667, 0.5, 0.1053], ["Si", 0.8333, 0.8333, 0.1053], ["Si", 0.6667, 1.0, 0.1053], ["Si", 0.8333, 0.3333, 0.1053], ["Si", 0.0, 0.6667, 0.1053], ["Si", 0.0, 0.1667, 0.1053], ["C", 0.1667, 0.6667, 0.1185], ["C", 0.3333, 0.0, 0.1185], ["C", 0.1667, 0.1667, 0.1185], ["C", 0.3333, 0.5, 0.1185], ["C", 0.5, 0.8333, 0.1185], ["C", 0.5, 0.3333, 0.1185], ["C", 0.6667, 0.6667, 0.1185], ["C", 0.8333, 0.0, 0.1185], ["C", 0.6667, 0.1667, 0.1185], ["C", 0.8333, 0.5, 0.1185], ["C", 0.0, 0.8333, 0.1185], ["C", 0.0, 0.3333, 0.1185], ["Si", 0.1667, 0.6667, 0.158], ["Si", 0.3333, 0.0, 0.158], ["Si", 0.1667, 0.1667, 0.158], ["Si", 0.3333, 0.5, 0.158], ["Si", 0.5, 0.8333, 0.158], ["Si", 0.5, 0.3333, 0.158], ["Si", 0.6667, 0.6667, 0.158], ["Si", 0.8333, 0.0, 0.158], ["Si", 0.6667, 0.1667, 0.158], ["Si", 0.8333, 0.5, 0.158], ["Si", 0.0, 0.8333, 0.158], ["Si", 0.0, 0.3333, 0.158], ["C", 1.0, 0.5, 0.1711], ["C", 0.1667, 0.8333, 0.1711], ["C", 0.0, 0.0, 0.1711], ["C", 0.1667, 0.3333, 0.1711], ["C", 0.3333, 0.6667, 0.1711], ["C", 0.3333, 0.1667, 0.1711], ["C", 0.5, 0.5, 0.1711], ["C", 0.6667, 0.8333, 0.1711], ["C", 0.5, 1.0, 0.1711], ["C", 0.6667, 0.3333, 0.1711], ["C", 0.8333, 0.6667, 0.1711], ["C", 0.8333, 0.1667, 0.1711], ["Si", 1.0, 0.5, 0.2107], ["Si", 0.1667, 0.8333, 0.2107], ["Si", 0.0, 0.0, 0.2107], ["Si", 0.1667, 0.3333, 0.2107], ["Si", 0.3333, 0.6667, 0.2107], ["Si", 0.3333, 0.1667, 0.2107], ["Si", 0.5, 0.5, 0.2107], ["Si", 0.6667, 0.8333, 0.2107], ["Si", 0.5, 1.0, 0.2107], ["Si", 0.6667, 0.3333, 0.2107], ["Si", 0.8333, 0.6667, 0.2107], ["Si", 0.8333, 0.1667, 0.2107], ["C", 0.1667, 0.6667, 0.2239], ["C", 0.3333, 0.0, 0.2239], ["C", 0.1667, 0.1667, 0.2239], ["C", 0.3333, 0.5, 0.2239], ["C", 0.5, 0.8333, 0.2239], ["C", 0.5, 0.3333, 0.2239], ["C", 0.6667, 0.6667, 0.2239], ["C", 0.8333, 0.0, 0.2239], ["C", 0.6667, 0.1667, 0.2239], ["C", 0.8333, 0.5, 0.2239], ["C", 0.0, 0.8333, 0.2239], ["C", 0.0, 0.3333, 0.2239], ["H", 0.1667, 0.6667, 0.2463], ["H", 0.3333, 0.0, 0.2463], ["H", 0.1667, 0.1667, 0.2463], ["H", 0.3333, 0.5, 0.2463], ["H", 0.5, 0.8333, 0.2463], ["H", 0.5, 0.3333, 0.2463], ["H", 0.6667, 0.6667, 0.2463], ["H", 0.8333, 0.0, 0.2463], ["H", 0.6667, 0.1667, 0.2463], ["H", 0.8333, 0.5, 0.2463], ["H", 0.0, 0.8333, 0.2463], ["H", 0.0, 0.3333, 0.2463], ["Si", 0.6608, 0.97, 0.9502], ["Sr", 0.5612, 0.3036, 0.7715], ["O", 0.5487, 0.8047, 0.9321], ["Sr", 0.677, 0.5417, 0.6925], ["O", 0.5812, 0.8608, 0.6981], ["Sr", 0.6655, 0.2778, 0.9203], ["O", 0.0706, 0.4706, 0.6542], ["O", 0.9014, 0.4254, 0.8898], ["Sr", 0.091, 0.1092, 0.7502], ["Sr", 0.1641, 0.6202, 0.9069], ["O", 0.2979, 0.4827, 0.6482], ["O", 0.0979, 0.9693, 0.6529], ["O", 0.787, 0.8827, 0.8237], ["O", 0.9496, 0.7186, 0.6838], ["O", 0.2604, 0.2515, 0.871], ["O", 0.5735, 0.6811, 0.658], ["Si", 0.6798, 0.0236, 0.8866], ["O", 0.8237, 0.8737, 0.676], ["O", 0.0631, 0.0067, 0.7042], ["O", 0.5038, 0.4937, 0.7887], ["Si", 0.1139, 0.1746, 0.8904], ["O", 0.5288, 0.0271, 0.8879], ["O", 0.0261, 0.4096, 0.8456], ["O", 0.9912, 0.6381, 0.7693], ["Sr", 0.4642, 0.5209, 0.8784], ["O", 0.0796, 0.4698, 0.7937], ["O", 0.1439, 0.8204, 0.9665], ["O", 0.4437, 0.3268, 0.8323], ["O", 0.2872, 0.79, 0.8694], ["O", 0.1678, 0.3139, 0.9663], ["Si", 0.4083, 0.9529, 0.8617], ["O", 0.2584, 0.8422, 0.7807], ["Sr", 0.3248, 0.7102, 0.8203], ["Sr", 0.8542, 0.8329, 0.9126], ["Si", 0.9864, 0.8859, 0.6808], ["O", 0.9996, 0.5385, 0.9646], ["O", 0.6667, 0.3446, 0.9652], ["O", 0.5253, 0.6803, 0.8389], ["O", 0.0583, 0.7521, 0.8205], ["O", 0.0556, 0.2955, 0.7175], ["Si", 0.671, 0.9942, 0.6179], ["O", 0.8007, 0.1318, 0.9659], ["O", 0.1513, 0.8463, 0.6076], ["O", 0.0023, 0.9969, 0.6056], ["O", 0.3495, 0.5497, 0.9181], ["Sr", 0.0568, 0.0056, 0.8275], ["O", 0.3131, 0.1718, 0.966], ["Si", 0.4521, 0.9072, 0.7003], ["O", 0.9908, 0.7007, 0.9206], ["Sr", 0.4934, 0.1854, 0.6444], ["O", 0.8525, 0.6829, 0.9669], ["O", 0.526, 0.075, 0.7728], ["O", 0.9933, 0.1923, 0.8146], ["O", 0.0299, 0.5005, 0.6056], ["Sr", 0.8611, 0.5523, 0.8451], ["O", 0.5258, 0.0016, 0.608], ["O", 0.1486, 0.344, 0.6083], ["Si", 0.6614, 0.8458, 0.6703], ["Sr", 0.8648, 0.5101, 0.6369], ["Si", 0.4011, 0.2332, 0.8615], ["O", 0.3209, 0.8123, 0.6803], ["O", 0.2619, 0.4272, 0.8209], ["Sr", 0.0861, 0.2438, 0.6705], ["O", 0.0327, 0.901, 0.779], ["O", 0.6794, 0.8811, 0.8763], ["O", 0.8714, 0.1267, 0.7581], ["O", 0.5006, 0.9638, 0.8347], ["O", 0.675, 0.9798, 0.6512], ["O", 0.7094, 0.8666, 0.9687], ["O", 0.8129, 0.141, 0.6067], ["O", 0.8355, 0.6715, 0.6082], ["O", 0.9999, 0.02, 0.879], ["Si", 0.4365, 0.6428, 0.9447], ["O", 0.5175, 0.0827, 0.6934], ["Si", 0.6886, 0.7854, 0.8493], ["O", 0.5301, 0.322, 0.8829], ["O", 0.8019, 0.3986, 0.7984], ["Si", 0.1675, 0.1696, 0.9547], ["Si", 0.4229, 0.9079, 0.7661], ["O", 0.1639, 0.1611, 0.9216], ["Si", 0.368, 0.371, 0.8058], ["O", 0.3262, 0.6633, 0.9661], ["Si", 0.9063, 0.2468, 0.7345], ["Si", 0.1715, 0.4952, 0.6258], ["Si", 0.9415, 0.4718, 0.778], ["Si", 0.9413, 0.318, 0.8741], ["O", 0.4936, 0.818, 0.7799], ["O", 0.9185, 0.3968, 0.7477], ["O", 0.5018, 0.5574, 0.9643], ["Sr", 0.6613, 0.7401, 0.7826], ["O", 0.528, 0.9922, 0.9644], ["O", 0.4957, 0.5173, 0.6092], ["O", 0.0234, 0.0238, 0.9668], ["O", 0.795, 0.1631, 0.8676], ["O", 0.6653, 0.8501, 0.6057], ["Sr", 0.1137, 0.6144, 0.6968], ["Si", 0.0857, 0.7894, 0.7874], ["Si", 0.9948, 0.684, 0.9534], ["O", 0.6178, 0.3346, 0.7236], ["O", 0.3368, 0.0607, 0.8582], ["Si", 0.6586, 0.2429, 0.7021], ["O", 0.7339, 0.0547, 0.9191], ["O", 0.2771, 0.2281, 0.7876], ["Sr", 0.7217, 0.0856, 0.8041], ["O", 0.4919, 0.408, 0.6592], ["O", 0.6642, 0.3247, 0.6088], ["O", 0.2862, 0.1259, 0.61], ["O", 0.3023, 0.6425, 0.6086], ["O", 0.7137, 0.3424, 0.6742], ["Si", 0.129, 0.9766, 0.6198], ["O", 0.7459, 0.6886, 0.8662], ["Si", 0.463, 0.5215, 0.6424], ["O", 0.3932, 0.8733, 0.7327], ["O", 0.7751, 0.1969, 0.712], ["O", 0.0584, 0.2933, 0.8914], ["Si", 0.085, 0.3607, 0.8174]]}, "structure_after_r2scan": {"lattice_angstrom": [[9.228, 5.328, 0.0], [-9.228, 5.328, 0.0], [0.0, 0.0, 47.802]], "sites_fractional": [["Si", 0.003, 0.4991, 0.5724], ["Si", 0.1612, 0.8301, 0.5725], ["Si", 0.9953, 0.9967, 0.5716], ["Si", 0.1628, 0.3338, 0.5743], ["Si", 0.3274, 0.6634, 0.5737], ["Si", 0.3256, 0.161, 0.5745], ["Si", 0.4983, 0.5017, 0.5747], ["Si", 0.6644, 0.8287, 0.5713], ["Si", 0.5018, 0.9982, 0.5731], ["Si", 0.664, 0.33, 0.5751], ["Si", 0.8323, 0.6658, 0.5748], ["Si", 0.8315, 0.1647, 0.5721], ["C", 0.1657, 0.668, 0.5594], ["C", 0.3334, 0.9986, 0.5614], ["C", 0.164, 0.167, 0.5609], ["C", 0.3308, 0.4984, 0.5607], ["C", 0.4959, 0.8296, 0.5602], ["C", 0.4948, 0.3306, 0.5625], ["C", 0.6645, 0.6634, 0.5602], ["C", 0.8311, 0.9981, 0.5592], ["C", 0.665, 0.1651, 0.56], ["C", 0.8322, 0.4971, 0.5612], ["C", 0.9976, 0.8321, 0.5592], ["C", 0.9974, 0.3297, 0.5597], ["Si", 0.1664, 0.6673, 0.5204], ["Si", 0.3339, 1.0, 0.521], ["Si", 0.1668, 0.1676, 0.5209], ["Si", 0.333, 0.4996, 0.5211], ["Si", 0.4985, 0.8321, 0.5206], ["Si", 0.4987, 0.3327, 0.5217], ["Si", 0.6662, 0.6657, 0.5208], ["Si", 0.8333, 0.9997, 0.5201], ["Si", 0.6666, 0.1668, 0.5207], ["Si", 0.8331, 0.4994, 0.5214], ["Si", 0.9991, 0.8324, 0.5204], ["Si", 0.9992, 0.3323, 0.5205], ["C", 0.1667, 0.5, 0.5076], ["C", 0.3333, 0.8333, 0.5076], ["C", 0.1667, 1.0, 0.5076], ["C", 0.3333, 0.3333, 0.5076], ["C", 0.5, 0.6667, 0.5076], ["C", 0.5, 0.1667, 0.5076], ["C", 0.6667, 0.5, 0.5076], ["C", 0.8333, 0.8333, 0.5076], ["C", 0.6667, 1.0, 0.5076], ["C", 0.8333, 0.3333, 0.5076], ["C", 0.0, 0.6667, 0.5076], ["C", 0.0, 0.1667, 0.5076], ["Si", 0.1667, 0.5, 0.4679], ["Si", 0.3333, 0.8333, 0.4679], ["Si", 0.1667, 1.0, 0.4679], ["Si", 0.3333, 0.3333, 0.4679], ["Si", 0.5, 0.6667, 0.4679], ["Si", 0.5, 0.1667, 0.4679], ["Si", 0.6667, 0.5, 0.4679], ["Si", 0.8333, 0.8333, 0.4679], ["Si", 0.6667, 1.0, 0.4679], ["Si", 0.8333, 0.3333, 0.4679], ["Si", 0.0, 0.6667, 0.4679], ["Si", 0.0, 0.1667, 0.4679], ["C", 0.1667, 0.6667, 0.4547], ["C", 0.3333, 0.0, 0.4547], ["C", 0.1667, 0.1667, 0.4547], ["C", 0.3333, 0.5, 0.4547], ["C", 0.5, 0.8333, 0.4547], ["C", 0.5, 0.3333, 0.4547], ["C", 0.6667, 0.6667, 0.4547], ["C", 0.8333, 0.0, 0.4547], ["C", 0.6667, 0.1667, 0.4547], ["C", 0.8333, 0.5, 0.4547], ["C", 0.0, 0.8333, 0.4547], ["C", 0.0, 0.3333, 0.4547], ["Si", 0.1667, 0.6667, 0.4153], ["Si", 0.3333, 0.0, 0.4153], ["Si", 0.1667, 0.1667, 0.4153], ["Si", 0.3333, 0.5, 0.4153], ["Si", 0.5, 0.8333, 0.4153], ["Si", 0.5, 0.3333, 0.4153], ["Si", 0.6667, 0.6667, 0.4153], ["Si", 0.8333, 0.0, 0.4153], ["Si", 0.6667, 0.1667, 0.4153], ["Si", 0.8333, 0.5, 0.4153], ["Si", 0.0, 0.8333, 0.4153], ["Si", 0.0, 0.3333, 0.4153], ["C", 1.0, 0.5, 0.4022], ["C", 0.1667, 0.8333, 0.4022], ["C", 0.0, 0.0, 0.4022], ["C", 0.1667, 0.3333, 0.4022], ["C", 0.3333, 0.6667, 0.4022], ["C", 0.3333, 0.1667, 0.4022], ["C", 0.5, 0.5, 0.4022], ["C", 0.6667, 0.8333, 0.4022], ["C", 0.5, 1.0, 0.4022], ["C", 0.6667, 0.3333, 0.4022], ["C", 0.8333, 0.6667, 0.4022], ["C", 0.8333, 0.1667, 0.4022], ["Si", 1.0, 0.5, 0.3626], ["Si", 0.1667, 0.8333, 0.3626], ["Si", 0.0, 0.0, 0.3626], ["Si", 0.1667, 0.3333, 0.3626], ["Si", 0.3333, 0.6667, 0.3626], ["Si", 0.3333, 0.1667, 0.3626], ["Si", 0.5, 0.5, 0.3626], ["Si", 0.6667, 0.8333, 0.3626], ["Si", 0.5, 1.0, 0.3626], ["Si", 0.6667, 0.3333, 0.3626], ["Si", 0.8333, 0.6667, 0.3626], ["Si", 0.8333, 0.1667, 0.3626], ["C", 0.1667, 0.6667, 0.3494], ["C", 0.3333, 0.0, 0.3494], ["C", 0.1667, 0.1667, 0.3494], ["C", 0.3333, 0.5, 0.3494], ["C", 0.5, 0.8333, 0.3494], ["C", 0.5, 0.3333, 0.3494], ["C", 0.6667, 0.6667, 0.3494], ["C", 0.8333, 0.0, 0.3494], ["C", 0.6667, 0.1667, 0.3494], ["C", 0.8333, 0.5, 0.3494], ["C", 0.0, 0.8333, 0.3494], ["C", 0.0, 0.3333, 0.3494], ["H", 0.1667, 0.6667, 0.327], ["H", 0.3333, 0.0, 0.327], ["H", 0.1667, 0.1667, 0.327], ["H", 0.3333, 0.5, 0.327], ["H", 0.5, 0.8333, 0.327], ["H", 0.5, 0.3333, 0.327], ["H", 0.6667, 0.6667, 0.327], ["H", 0.8333, 0.0, 0.327], ["H", 0.6667, 0.1667, 0.327], ["H", 0.8333, 0.5, 0.327], ["H", 0.0, 0.8333, 0.327], ["H", 0.0, 0.3333, 0.327], ["Si", 0.9983, 0.5024, 0.9994], ["Si", 0.1665, 0.8333, 0.0002], ["Si", 0.0017, 0.002, 0.0017], ["Si", 0.1672, 0.3315, 0.0001], ["Si", 0.3323, 0.666, 0.0002], ["Si", 0.3353, 0.1694, 0.0002], ["Si", 0.5015, 0.5092, 0.9986], ["Si", 0.6765, 0.8381, 0.0023], ["Si", 0.5069, 0.9996, 0.9984], ["Si", 0.6663, 0.3354, 0.9982], ["Si", 0.835, 0.668, 0.001], ["Si", 0.8276, 0.1627, 0.9991], ["C", 0.1671, 0.6671, 0.013], ["C", 0.3372, 0.0006, 0.011], ["C", 0.1687, 0.1677, 0.0144], ["C", 0.3322, 0.4998, 0.0128], ["C", 0.5023, 0.8322, 0.0128], ["C", 0.5004, 0.3389, 0.0116], ["C", 0.6695, 0.6679, 0.0133], ["C", 0.8384, 0.0051, 0.0147], ["C", 0.6657, 0.1679, 0.0129], ["C", 0.8336, 0.5008, 0.0133], ["C", 0.0016, 0.8353, 0.0137], ["C", 0.9988, 0.3337, 0.0107], ["Si", 0.1665, 0.6664, 0.0526], ["Si", 0.3346, 0.0001, 0.052], ["Si", 0.167, 0.167, 0.0532], ["Si", 0.3331, 0.4994, 0.0525], ["Si", 0.5003, 0.8333, 0.0525], ["Si", 0.5, 0.3348, 0.0519], ["Si", 0.667, 0.6662, 0.0528], ["Si", 0.8345, 0.0014, 0.0533], ["Si", 0.6662, 0.1667, 0.0522], ["Si", 0.8331, 0.4996, 0.0525], ["Si", 0.0001, 0.8336, 0.053], ["Si", 0.9992, 0.3332, 0.0519], ["C", 0.1667, 0.5, 0.0657], ["C", 0.3333, 0.8333, 0.0657], ["C", 0.1667, 1.0, 0.0657], ["C", 0.3333, 0.3333, 0.0657], ["C", 0.5, 0.6667, 0.0657], ["C", 0.5, 0.1667, 0.0657], ["C", 0.6667, 0.5, 0.0657], ["C", 0.8333, 0.8333, 0.0657], ["C", 0.6667, 1.0, 0.0657], ["C", 0.8333, 0.3333, 0.0657], ["C", 0.0, 0.6667, 0.0657], ["C", 0.0, 0.1667, 0.0657], ["Si", 0.1667, 0.5, 0.1053], ["Si", 0.3333, 0.8333, 0.1053], ["Si", 0.1667, 1.0, 0.1053], ["Si", 0.3333, 0.3333, 0.1053], ["Si", 0.5, 0.6667, 0.1053], ["Si", 0.5, 0.1667, 0.1053], ["Si", 0.6667, 0.5, 0.1053], ["Si", 0.8333, 0.8333, 0.1053], ["Si", 0.6667, 1.0, 0.1053], ["Si", 0.8333, 0.3333, 0.1053], ["Si", 0.0, 0.6667, 0.1053], ["Si", 0.0, 0.1667, 0.1053], ["C", 0.1667, 0.6667, 0.1185], ["C", 0.3333, 0.0, 0.1185], ["C", 0.1667, 0.1667, 0.1185], ["C", 0.3333, 0.5, 0.1185], ["C", 0.5, 0.8333, 0.1185], ["C", 0.5, 0.3333, 0.1185], ["C", 0.6667, 0.6667, 0.1185], ["C", 0.8333, 0.0, 0.1185], ["C", 0.6667, 0.1667, 0.1185], ["C", 0.8333, 0.5, 0.1185], ["C", 0.0, 0.8333, 0.1185], ["C", 0.0, 0.3333, 0.1185], ["Si", 0.1667, 0.6667, 0.158], ["Si", 0.3333, 0.0, 0.158], ["Si", 0.1667, 0.1667, 0.158], ["Si", 0.3333, 0.5, 0.158], ["Si", 0.5, 0.8333, 0.158], ["Si", 0.5, 0.3333, 0.158], ["Si", 0.6667, 0.6667, 0.158], ["Si", 0.8333, 0.0, 0.158], ["Si", 0.6667, 0.1667, 0.158], ["Si", 0.8333, 0.5, 0.158], ["Si", 0.0, 0.8333, 0.158], ["Si", 0.0, 0.3333, 0.158], ["C", 1.0, 0.5, 0.1711], ["C", 0.1667, 0.8333, 0.1711], ["C", 0.0, 0.0, 0.1711], ["C", 0.1667, 0.3333, 0.1711], ["C", 0.3333, 0.6667, 0.1711], ["C", 0.3333, 0.1667, 0.1711], ["C", 0.5, 0.5, 0.1711], ["C", 0.6667, 0.8333, 0.1711], ["C", 0.5, 1.0, 0.1711], ["C", 0.6667, 0.3333, 0.1711], ["C", 0.8333, 0.6667, 0.1711], ["C", 0.8333, 0.1667, 0.1711], ["Si", 1.0, 0.5, 0.2107], ["Si", 0.1667, 0.8333, 0.2107], ["Si", 0.0, 0.0, 0.2107], ["Si", 0.1667, 0.3333, 0.2107], ["Si", 0.3333, 0.6667, 0.2107], ["Si", 0.3333, 0.1667, 0.2107], ["Si", 0.5, 0.5, 0.2107], ["Si", 0.6667, 0.8333, 0.2107], ["Si", 0.5, 1.0, 0.2107], ["Si", 0.6667, 0.3333, 0.2107], ["Si", 0.8333, 0.6667, 0.2107], ["Si", 0.8333, 0.1667, 0.2107], ["C", 0.1667, 0.6667, 0.2239], ["C", 0.3333, 0.0, 0.2239], ["C", 0.1667, 0.1667, 0.2239], ["C", 0.3333, 0.5, 0.2239], ["C", 0.5, 0.8333, 0.2239], ["C", 0.5, 0.3333, 0.2239], ["C", 0.6667, 0.6667, 0.2239], ["C", 0.8333, 0.0, 0.2239], ["C", 0.6667, 0.1667, 0.2239], ["C", 0.8333, 0.5, 0.2239], ["C", 0.0, 0.8333, 0.2239], ["C", 0.0, 0.3333, 0.2239], ["H", 0.1667, 0.6667, 0.2463], ["H", 0.3333, 0.0, 0.2463], ["H", 0.1667, 0.1667, 0.2463], ["H", 0.3333, 0.5, 0.2463], ["H", 0.5, 0.8333, 0.2463], ["H", 0.5, 0.3333, 0.2463], ["H", 0.6667, 0.6667, 0.2463], ["H", 0.8333, 0.0, 0.2463], ["H", 0.6667, 0.1667, 0.2463], ["H", 0.8333, 0.5, 0.2463], ["H", 0.0, 0.8333, 0.2463], ["H", 0.0, 0.3333, 0.2463], ["Si", 0.6602, 0.9605, 0.9501], ["Sr", 0.5739, 0.2641, 0.7704], ["O", 0.5449, 0.7986, 0.932], ["Sr", 0.6789, 0.5154, 0.6928], ["O", 0.5977, 0.85, 0.698], ["Sr", 0.7513, 0.2935, 0.9259], ["O", 0.0804, 0.4767, 0.6541], ["O", 0.9677, 0.4326, 0.8909], ["Sr", 0.1049, 0.0584, 0.746], ["Sr", 0.2065, 0.6503, 0.9083], ["O", 0.3169, 0.5024, 0.6475], ["O", 0.1055, 0.9628, 0.6534], ["O", 0.8061, 0.8587, 0.8221], ["O", 0.9274, 0.6837, 0.6745], ["O", 0.3321, 0.2527, 0.8784], ["O", 0.6006, 0.6811, 0.6574], ["Si", 0.7097, 0.0193, 0.8865], ["O", 0.8507, 0.8885, 0.6772], ["O", 0.076, 0.9044, 0.7075], ["O", 0.5016, 0.4488, 0.7845], ["Si", 0.1627, 0.1685, 0.8884], ["O", 0.5564, 0.0132, 0.8855], ["O", 0.0445, 0.3911, 0.8424], ["O", 0.9929, 0.5916, 0.7655], ["Sr", 0.5059, 0.5171, 0.8829], ["O", 0.1018, 0.4446, 0.7907], ["O", 0.1431, 0.8109, 0.9659], ["O", 0.4669, 0.3127, 0.8309], ["O", 0.3117, 0.7844, 0.8664], ["O", 0.1666, 0.307, 0.9655], ["Si", 0.4422, 0.9435, 0.8586], ["O", 0.2584, 0.7958, 0.7787], ["Sr", 0.3367, 0.6824, 0.8204], ["Sr", 0.9032, 0.8574, 0.9108], ["Si", 0.9908, 0.8564, 0.6789], ["O", 0.9942, 0.5257, 0.9644], ["O", 0.6656, 0.3396, 0.9651], ["O", 0.5499, 0.6612, 0.8403], ["O", 0.0552, 0.6995, 0.818], ["O", 0.0699, 0.2195, 0.7109], ["Si", 0.674, 0.9904, 0.6182], ["O", 0.7988, 0.1321, 0.9655], ["O", 0.1527, 0.8447, 0.6073], ["O", 0.0054, 0.9968, 0.6063], ["O", 0.3619, 0.5422, 0.9179], ["Sr", 0.0766, 0.9827, 0.8223], ["O", 0.3119, 0.1659, 0.9659], ["Si", 0.4677, 0.8938, 0.6994], ["O", 0.9953, 0.6878, 0.92], ["Sr", 0.4897, 0.1758, 0.6446], ["O", 0.8542, 0.6765, 0.9663], ["O", 0.5233, 0.0291, 0.7681], ["O", 0.0012, 0.1656, 0.8113], ["O", 0.0355, 0.5019, 0.6056], ["Sr", 0.8748, 0.5317, 0.8511], ["O", 0.5296, 0.9989, 0.6085], ["O", 0.1554, 0.3482, 0.6088], ["Si", 0.6827, 0.8433, 0.6703], ["Sr", 0.8611, 0.5038, 0.6352], ["Si", 0.4571, 0.2329, 0.8608], ["O", 0.3508, 0.8249, 0.6755], ["O", 0.2726, 0.3923, 0.8193], ["Sr", 0.0063, 0.217, 0.662], ["O", 0.0327, 0.8524, 0.7768], ["O", 0.7178, 0.882, 0.8752], ["O", 0.8798, 0.0856, 0.752], ["O", 0.5292, 0.9432, 0.8316], ["O", 0.6952, 0.98, 0.6514], ["O", 0.709, 0.861, 0.9688], ["O", 0.8162, 0.1396, 0.6072], ["O", 0.837, 0.6715, 0.6078], ["O", 0.0596, 0.0197, 0.8734], ["Si", 0.4411, 0.6351, 0.9451], ["O", 0.539, 0.0713, 0.6984], ["Si", 0.7154, 0.7741, 0.8494], ["O", 0.6072, 0.329, 0.8769], ["O", 0.8148, 0.3309, 0.7892], ["Si", 0.1661, 0.1614, 0.9547], ["Si", 0.4193, 0.8603, 0.7632], ["O", 0.1549, 0.1326, 0.9217], ["Si", 0.3755, 0.3329, 0.8045], ["O", 0.3267, 0.6549, 0.9656], ["Si", 0.9362, 0.209, 0.7285], ["Si", 0.185, 0.5037, 0.626], ["Si", 0.9626, 0.4284, 0.7722], ["Si", 0.9883, 0.3163, 0.8733], ["O", 0.493, 0.7732, 0.777], ["O", 0.9773, 0.369, 0.7418], ["O", 0.5051, 0.5511, 0.9647], ["Sr", 0.661, 0.6973, 0.7847], ["O", 0.5286, 0.9854, 0.9641], ["O", 0.5019, 0.5164, 0.6087], ["O", 0.021, 0.018, 0.9669], ["O", 0.8329, 0.1656, 0.8707], ["O", 0.6667, 0.8474, 0.6055], ["Sr", 0.1332, 0.6485, 0.6947], ["Si", 0.0834, 0.7387, 0.785], ["Si", 0.9944, 0.6734, 0.9531], ["O", 0.671, 0.3288, 0.7246], ["O", 0.3835, 0.0605, 0.8557], ["Si", 0.6882, 0.2302, 0.701], ["O", 0.7512, 0.0392, 0.9197], ["O", 0.2806, 0.1802, 0.7892], ["Sr", 0.7382, 0.0574, 0.7974], ["O", 0.4997, 0.4055, 0.6585], ["O", 0.6573, 0.317, 0.6086], ["O", 0.2885, 0.1239, 0.6099], ["O", 0.3079, 0.6496, 0.6077], ["O", 0.7125, 0.3181, 0.672], ["Si", 0.1326, 0.9749, 0.6199], ["O", 0.7774, 0.6858, 0.8677], ["Si", 0.4748, 0.5231, 0.6421], ["O", 0.3833, 0.8248, 0.7294], ["O", 0.8191, 0.1927, 0.7038], ["O", 0.1134, 0.29, 0.8859], ["Si", 0.0975, 0.3337, 0.8148]]}, "definitions": "The barrier for holes is the channel's valence edge less the insulator's, and that for electrons is the insulator's conduction edge less the channel's. By our own rule, the glass's valence edge passes over one filled level for every 20 anions, which in oxides usually puts it 0.2 to 0.7 eV under the highest, and with nitrogen can put it further. Its conduction edge passes over up to as many empty levels that are spread over fewer than ten atoms.", "run_times": ["r²SCAN and HSE06 on the channel's crystal (8 atoms): 8 s on 16 vCPUs (Intel Xeon).", "melt, quench and vibrations of the glass with PET-MAD, 6 runs (112 atoms): 1,061 to 1,990 s each on 4 vCPUs (AMD EPYC, Intel Xeon).", "r²SCAN relaxation of the glass in the DFT code, 6 runs (112 atoms): 178 to 519 s each on 16 vCPUs (AMD EPYC, Intel Xeon).", "levels of the glass in the DFT code, once with HSE06 and twice with dielectric-dependent PBE0, 6 runs (112 atoms): 252 to 807 s each on 16 vCPUs (AMD EPYC).", "melt and quench of the insulator on the channel with PET-MAD, 10 runs (284 atoms): 754 to 1,979 s each on 16 vCPUs (AMD EPYC, Intel Xeon).", "r²SCAN relaxation of the stack in the DFT code, 10 runs (380 atoms): 244 to 595 s each on 16 vCPUs (AMD EPYC, Intel Xeon)."]}